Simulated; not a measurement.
{"formula": "AgSb6Te10", "space_group": "R-3m", "property": "relaxed structure and formation energy", "method": {"name": "r²SCAN+rVV10", "program": "dft", "known_error": "On layered crystals in our tests, it missed measured formation enthalpies by 0.08 eV per atom and volumes by 1.9% on average. Its competing phases and elements may have used any of our builds. Put on one zero, their energies agreed within 0.13 meV per atom in nine of ten, but about one magnetic run in fifty ended in another state."}, "notes": ["A learned potential took the relaxation's first steps, and DFT finished it. No distortion of lower symmetry was looked for, except any that an order of spins or orbitals brings, so the crystal may be unstable against one.", "The values with spin–orbit coupling rest on a further run, with no atom moved. All the others leave it out.", "The hull is built from a list of measured and predicted phases of these elements, in the same method. Most of those were relaxed by a learned potential and then loosely by DFT, which in a few left the potential's cell as it was.", "In our tests the cohesive energies of 22 transition metals missed by 0.4 eV per atom on average, and a compound carries its elements' errors in proportion.", "The states at the Fermi level are averaged over about 0.1 eV.", "A label such as Sb1 counts that element's sites, in the structure's order.", "The formation energy is relative to fcc Ag, rhombohedral Sb and trigonal Te.", "Our list of phases has no other structure of this formula, so none was compared."], "structure": {"cell": {"a": 4.257, "c": 102.776}, "sites": [["Ag", "3a", 0, 0, 0], ["Sb", "6c", 0, 0, 0.2365], ["Sb", "6c", 0, 0, 0.299], ["Sb", "6c", 0, 0, 0.4689], ["Te", "6c", 0, 0, 0.0511], ["Te", "6c", 0, 0, 0.1162], ["Te", "6c", 0, 0, 0.1811], ["Te", "6c", 0, 0, 0.3491], ["Te", "6c", 0, 0, 0.4135]], "relaxed_in": "r²SCAN+rVV10", "before_relaxation": {"source": "a guess, made by putting other elements into another crystal's structure, and relaxing or resizing it with learned potentials", "space_group": "R-3m", "cell": {"a": 4.282, "c": 105.208}, "sites": [["Ag", "3a", 0, 0, 0], ["Sb", "6c", 0, 0, 0.2365], ["Sb", "6c", 0, 0, 0.2994], ["Sb", "6c", 0, 0, 0.4681], ["Te", "6c", 0, 0, 0.0503], ["Te", "6c", 0, 0, 0.1159], ["Te", "6c", 0, 0, 0.1823], ["Te", "6c", 0, 0, 0.3488], ["Te", "6c", 0, 0, 0.4139]]}}, "values": {"formation_energy_eV_per_atom": -0.124, "energy_above_hull_meV_per_atom": 0, "cohesive_energy_eV_per_atom": 2.77, "band_gap_eV": 0.0, "states_at_fermi_level_per_eV_per_atom": 0.27, "unenhanced_sommerfeld_coefficient_mJ_per_K2_per_mol_of_atoms": 0.65, "density_g_per_cm3": 6.53, "volume_Å3_per_atom": 31.63, "magnetic_order": "none", "formation_energy_with_spin_orbit_eV_per_atom": -0.116, "band_gap_with_spin_orbit_eV": 0.0, "states_at_fermi_level_with_spin_orbit_per_eV_per_atom": 0.28, "dimensions_of_bonding": 2, "is_polar": false, "nearest_neighbours_Å": {"Ag–Te": 2.94, "Sb–Te": 2.99}, "neighbours": {"Ag": "6 Te at 2.94 Å [AgTe₆ octahedron]", "Sb1, Sb2 and Sb3": "6 Te at 2.99 to 3.17 Å [SbTe₆ octahedron, angles 84 to 92°]", "Te1, Te3 and Te5": "3 Sb at 2.99 to 3.00 Å", "Te2": "6 Sb (3 at 3.16 and 3 at 3.17 Å)", "Te4": "3 Ag at 2.94 Å and 3 Sb at 3.11 Å"}, "lowest_mixture_of_other_formulas": [{"formula": "AgSb4Te7", "space_group": "P-3m1", "share_of_atoms": 0.706, "formation_energy_eV_per_atom": -0.12, "structure_is_from": "Alexandria"}, {"formula": "Sb2Te3", "space_group": "R-3m", "share_of_atoms": 0.294, "formation_energy_eV_per_atom": -0.128, "structure_is_from": "the Materials Project"}], "energy_above_that_mixture_meV_per_atom": -1}, "notes_on_the_results": {"notes": ["Through its 6 Te, Ag shares edges with 6 Ag and 6 Sb, and corners with 6 Sb. Through their 6 Te, Sb1 and Sb3 each share edges with 9 Sb, and corners with 3 Sb (Sb–Te–Sb 180°). Through its 6 Te, Sb2 shares edges with 3 Ag and 6 Sb, and corners with 3 Ag.", "The strongest bonds, judged by their lengths, form layers, and the shortest contact between those is Te–Te at 3.85 Å.", "No lower state came from starting with parallel spins.", "Its Fermi level lies about 0.3 eV below a gap of about 0.4 eV, with 1 hole between them for every 17 atoms."]}, "run_times": {"relaxation_and_ground_state": ["The learned potential PET-MAD, first guess at the structure, which DFT may not use (17 atoms): 12 s on 4 vCPUs (AMD EPYC).", "r²SCAN+rVV10 single point, 3 runs (17 atoms, spin-polarised): from 11 s (64 k-points, light settings) to 17 s (49 k-points) on 16 vCPUs (Intel Xeon), summing to 43 s.", "r²SCAN+rVV10 single point (17 atoms, 64 k-points, light settings): 20 s on 4 vCPUs (Intel Xeon).", "r²SCAN+rVV10 relaxation, 2 runs (17 atoms): 17 s (196 k-points, 2 steps) and 28 s (100 k-points, 6 steps) on 16 vCPUs (Intel Xeon).", "r²SCAN+rVV10 single point with band energies (17 atoms, 100 k-points, bands at 63 k-points): 33 s on 16 vCPUs (Intel Xeon).", "r²SCAN+rVV10 single point with density of states (17 atoms, 49 k-points, 392-point k-mesh for the density of states): 32 s on 16 vCPUs (Intel Xeon).", "r²SCAN+rVV10+SOC single point with density of states (17 atoms, 49 k-points, 392-point k-mesh for the density of states): 73 s on 16 vCPUs (Intel Xeon).", "Together these used 62 vCPU-minutes."]}}